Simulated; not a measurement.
{"formula": "Fe4Rh3Ir", "space_group": "Pmmm", "property": "orbital make-up of the electronic states", "method": {"name": "r²SCAN, with Löwdin's projections of the states", "program": "our DFT code", "known_error": "In our tests on 61 crystals, our DFT code and VASP agreed within 0.05 eV on a centre and 1 point on a share nine times in ten, but another choice of orbitals often changes a share by 10 to 60% of itself, and typically moves a centre by 0.1 eV, or by 0.3 for an early metal's d and 0.7 for a metal's p."}, "notes": ["Our DFT code projects the states on free atoms' orbitals, made orthogonal by Löwdin's method, and our own script averages over energy, so counts and shares are approximate.", "A shell's centre is the mean energy of the middle 80% of its filled states, over all its element's atoms, and its marks are the means around their 10% and 90% points. Its count includes its share of the bonds, so a formally empty shell has one too.", "Energies are from the Fermi level, and states are counted down to −12 eV. A shell may have gaps between its marks, so its centre is a mean and needn't be a level. Weight in a distant band can pull a mark far out, and the centre too.", "Densities of states are of both spins, and are converged to about 5%, except beside narrow peaks and in dips. Those at the Fermi level are averaged over about 0.1 eV, so beside a steep edge they take in its tail.", "The rest of the states lies in shells that aren't named, such as most elements' outer s, or in no orbital, as between the atoms. Most metals' empty p shells aren't projected on, so their neighbours' counts and shares take in part of that weight.", "These states are calculated without spin–orbit coupling, which would split Ir 5d.", "The remaining notes are on the crystal's structure and ground state.", "r²SCAN puts the magnetic metals Cr, Fe and Co too low in energy beside many of their compounds, so one that has been made can seem unstable, most of all where that element is among its competing phases.", "The magnetic orders were compared without spin–orbit coupling, which is strong on Rh and Ir, and can change which is lowest.", "r²SCAN can give a metal moments that are too large, or that the real one lacks, and can choose the wrong order."], "caution": "The crystal's structure or ground state is in some doubt; see the notes after the results.", "values": {"filled_shells": {"Fe 3d": {"electrons_per_atom": 6.4, "centre_eV": -4.04, "lower_mark_eV": -5.9, "upper_mark_eV": -1.6}, "Rh 4d": {"electrons_per_atom": 8.4, "centre_eV": -3.34, "lower_mark_eV": -5.7, "upper_mark_eV": -1.5}, "Ir 5d": {"electrons_per_atom": 8.1, "centre_eV": -3.52, "lower_mark_eV": -6.0, "upper_mark_eV": -1.3}}, "states_at_the_fermi_level_per_eV_per_atom": 0.82, "mean_states_per_eV_per_atom_in_ranges_from_the_fermi_level": {"−1.5 to 0 eV": 0.53, "−0.3 to 0 eV": 0.5, "0 to 0.3 eV": 1.03, "0 to 1.5 eV": 1.23}, "shares_at_the_fermi_level_percent": {"Fe 3d": 76, "Rh 4d": 13, "Ir 5d": 3, "the rest": 8}, "states_at_the_fermi_level_per_eV_per_atom_of_its_element": {"Fe 3d": 1.24, "Rh 4d": 0.29, "Ir 5d": 0.21}}, "structure": {"cell": {"a": 2.994, "b": 4.238, "c": 8.479}, "sites": [["Fe", "1a", 0, 0, 0], ["Fe", "1c", 0, 0, 0.5], ["Fe", "2r", 0, 0.5, 0.25], ["Rh", "1f", 0.5, 0.5, 0], ["Rh", "2s", 0.5, 0, 0.248], ["Ir", "1h", 0.5, 0.5, 0.5]], "relaxed_in": "r²SCAN", "starting_structure": "a calculated one from the Alexandria database"}, "ground_state": {"method": "r²SCAN", "program": "our DFT code", "energy_above_hull_meV_per_atom": 11, "magnetic_order": "ferromagnetic"}, "notes_on_the_results": {"notes": ["Within 1.5 eV of the Fermi level the density of states, per eV and atom and averaged over about 0.1 eV, is highest (1.46) at +0.80 eV. Within 1.5 eV of the Fermi level it is lowest (0.15) at −0.50 eV.", "The remaining notes are on the crystal's structure and ground state.", "The crystal's relaxation moved far from the starting structure."]}, "run_times": {"this_property": ["Our DFT code, r²SCAN single point with density of states (8 atoms, 540 k-points, 2,816-point k-mesh for the density of states, spin-polarised): 58 s on 16 vCPUs (AMD EPYC)."]}}